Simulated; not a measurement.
{"property": "capture of carriers at a defect's level", "host": "monoclinic HfO₂", "formula": "HfO2", "space_group": "P2_1/c", "defect": "an interstitial H next to an interstitial O", "symbol": "H_i–O_i", "level": "(0/-1)", "series": ["Capture at the levels of H_i–O_i in monoclinic HfO₂", "Capture at the (0/-1) level of H_i in monoclinic HfO₂, alone and with a neighbouring defect", "Capture at the (0/-1) level of O_i in monoclinic HfO₂, alone and with a neighbouring defect"], "method": "Every value is calculated by DFT, and not measured, in our plane-wave PAW DFT code. Each is under its method's name: the screened hybrid HSE06; DD-r²SCAN, which is r²SCAN with a share of 1/ε∞ = 0.22 of unscreened exact exchange; the middle-range hybrid HISS; or plain r²SCAN, whose gap is too narrow. The cell has 144 sites, on r²SCAN's lattice, with one mean-value k-point and smooth cutoffs centred on 510 eV (HSE06 and HISS) and 540 eV (DD-r²SCAN and r²SCAN). Each charge's start came from a search of many sites, shapes and spins in r²SCAN and HSE06, on an earlier build. HSE06 relaxed those starts. To find two states that a downhill path joins, one charge's structure is then given the other charge and relaxed. Each method relaxed both states at those spins, and followed each along the line through the minima, with closed shells kept unpolarised. Lower electronic states were searched for at both minima's structures, and not at the other points. The points take a looser SCF tolerance than the default, which moved a test's energy by under 0.2 meV. Where the carrier leaves its orbital on the defect, the difference of the two curves is extended as a straight line. Levels have Kumagai and Oba's correction (Phys. Rev. B 89, 195205), and count from that method's own band edges. The ions beyond the cell are added, as a second vibration that a point charge displaces, to the relaxation energies, Huang–Rhys factors, light, barriers and cross-sections. Cross-sections follow Alkauskas, Yan and Van de Walle (Phys. Rev. B 90, 075202), on each method's anharmonic curves. All take HSE06's electron–phonon coupling with the bands within 26 meV of the edge, uncorrected for the cell's charge, and a point charge's Sommerfeld factor at HSE06's harmonic mean mass. That analysis is by our own code. There is no spin–orbit coupling, dispersion term, vibrational entropy or narrowing of the gap by vibrations.", "lab_check": {"result": "This kind missed most of the marks that were set before it was compared with measurements. Only its levels passed. The figures are HSE06's, mostly for Si, Ge and GaN, and no gate oxide or silicon nitride was checked.", "levels": "Passed in HSE06 and DD-r²SCAN, and missed in the other two. 55 of 57 were found, and missed by 0.13 eV on average (10% of the gap), and by up to 0.67. DD-r²SCAN's missed by 0.13, HISS's by 0.18 and r²SCAN's by 0.28. Differences within a host missed by 0.14 eV, which is 90% of their mean size, though those over 0.2 eV had the right sign in 93% of pairs. The only three in oxides (Ga₂O₃ and ZnO) were all about 0.4 eV too shallow (34 to 71% of their depth). HSE06's gaps of GaN and AlN are 8% too narrow, and the other hybrids' 5 to 16% too wide. Oxides' gaps may be further off.", "relaxation_energies": "Missed. 20 were too large by 0.17 eV on average (53% of the measured mean), as an offset and not a factor, and the other hybrids' were larger still. In GaN about 0.07 eV of that comes from how the measured ones are defined. Changes within a host were good to 28%, and those over 0.1 eV had the right sign in 96% of pairs. Ten phonon energies were 37% too low, largely as they leave out the ions beyond the cell.", "light": "Missed. All 16 energies were too low, by 0.45 eV on average (17%; DD-r²SCAN's missed by 12% and HISS's by 11%) and by up to 1.3 in ZnO, though changes over 0.2 eV within a host all had the right sign. Ten widths in GaN were within 11% on average, but their order was unreliable.", "cross_sections": "Missed badly. 30 of 44 got a value. The 16 that release under three times their relaxation energy were off by a median factor of 10, and by up to 10⁵. The other 14 were off by a median factor of about 6,000, and by up to 10¹⁰ or more, nearly all too low, as were all 7 at attractive centres.", "barriers": "Missed. The cross-sections' own had a value for only 11, which missed by 0.02 eV on average, or as much as their size. Of the 16 classical barriers on the curves, 8 were under 0.1 eV, and the rest were 0.12 to 2.3 eV. So a high barrier or a small cross-section here doesn't show that the real capture is slow."}, "known_error": "A random sample, of 69 levels of 25 defects, was repeated in HSE06 in a cell about twice as large, at one k-point. In gaps over 2 eV the levels moved by 0.3% of the gap on average, the relaxation energies by 1.5% of their mean and the barriers by 5% of theirs. In narrower gaps those were 1.3%, 7% and 27%, the last mostly in a few cases. Cross-sections typically moved under twofold, but at worst by over 10⁵ (in Ge). By the later, fuller set of those repeats, about one in nine distances between the minima, and one in seven Huang–Rhys factors, moved by 10% or more. Searching 26 crossings in all coordinates changed their barriers by about 20% of their mean, and lowered 5 by over 0.1 eV. In a small cell, VASP's HSE06 repeated 172 sums of the two relaxation energies to 0.3% of their mean in the wider gaps, and to 0.5% in the narrower. In one more it ended in another electronic state, and was 55% higher. A barrier that rests on an extended curve is rough. Searching 61 defects again, with three times the random moves, found a lower state at 7 of their 183 stable charges (4%).", "definitions": "Q is the mass-weighted distance along the straight line from the higher charge's minimum (x = 0) to the lower's (x = 1). A charge's relaxation energy is its energy at the other's structure above its own minimum. Its phonon energy is from the cell's curvature along Q about that minimum, and its Huang–Rhys factor counts the phonons in its relaxation. A barrier on the curves is the least classical energy at which the two states meet, with the carrier at its band's edge. Tunnelling or a crossing off the line can make a real activation energy far lower, and a repulsive centre's field adds to it. Marcus's is (released − λ)²/4λ, for the mean relaxation energy λ, where the two are within twofold. A capture is inverted if it releases more than the final charge's relaxation energy. Light's energies are vertical ones, between the level and that band's edge. They're given where they lie in the gap and both charges keep the carrier on the defect, and don't show that it glows. A width is at half height, for a Gaussian. It takes one vibration along the line for all those in the cell, and so is narrower than they would give wherever soft and stiff ones both take part. A cross-section is for direct capture by many phonons alone, into one final structure, and is the coefficient over √(3kT/m), with the density-of-states mass. It leaves out capture through excited or hydrogen-like states, other vibrations, Auger capture and light, so a real one can be far larger. The carrier is taken to be in its band, though many oxides trap holes by themselves. A host's atom between the sites, with an empty site beside it, has sometimes just swung aside by about 1 Å, with its bonds whole. A small v is a vacancy.", "notes_with_values_in_HSE06_unless_they_name_another_method": ["In this host HSE06 traps a hole with no defect, about 0.11 eV from its band's edge. So a defect binds one only by as much as its level is deeper than that."], "band_gap_eV": {"HSE06": 5.72, "DD-r²SCAN": 6.58, "HISS": 6.58, "r²SCAN": 4.59}, "level_above_valence_band_eV": {"HSE06": 1.62, "DD-r²SCAN": 2.09, "HISS": 2.1, "r²SCAN": 0.96}, "distance_between_the_minima_u½Å": {"HSE06": 3.55, "DD-r²SCAN": 3.6, "HISS": 3.62, "r²SCAN": 3.42}, "longest_move_of_an_atom_Å": {"HSE06": 0.21, "DD-r²SCAN": 0.2, "HISS": 0.21, "r²SCAN": 0.19}, "part_of_each_relaxation_energy_from_ions_beyond_the_cell_eV": 0.28, "states": [{"charge": 0, "net_spin_μB": 1, "structure_in_HSE06": "One H lies between the sites, with 1 O at 0.97 Å. One O lies between the sites, with 1 H at 0.97 Å, 5 O at 2.02 to 2.62 Å and 3 Hf at 2.26 to 2.38 Å. Those two atoms are 0.97 Å apart.", "relaxation_is_a_rough_one_from_an_extended_curve_in": "r²SCAN", "relaxation_energy_eV": {"HSE06": 1.43, "DD-r²SCAN": 1.53, "HISS": 1.63, "r²SCAN": 1.18}, "phonon_energy_meV": {"HSE06": 30, "DD-r²SCAN": 30, "HISS": 31, "r²SCAN": 28}, "Huang_Rhys_factor": {"HSE06": 42.0, "DD-r²SCAN": 45.0, "HISS": 47.0, "r²SCAN": 36.0}}, {"charge": -1, "net_spin_μB": 0, "structure_in_HSE06": "One H lies between the sites, with 1 O at 0.96 Å. One O lies between the sites, with 1 H at 0.96 Å, 3 Hf at 2.17 to 2.37 Å and 6 O at 2.29 to 2.61 Å. Those two atoms are 0.96 Å apart.", "relaxation_energy_eV": {"HSE06": 1.75, "DD-r²SCAN": 1.79, "HISS": 1.85, "r²SCAN": 1.56}, "phonon_energy_meV": {"HSE06": 31, "DD-r²SCAN": 31, "HISS": 32, "r²SCAN": 30}, "Huang_Rhys_factor": {"HSE06": 51.0, "DD-r²SCAN": 52.0, "HISS": 53.0, "r²SCAN": 46.0}}], "electron_capture": {"reaction": "H_i–O_i(0) + e⁻ → H_i–O_i(-1)", "centre": "neutral", "energy_released_eV": {"HSE06": 4.1, "DD-r²SCAN": 4.49, "HISS": 4.47, "r²SCAN": 3.63}, "Marcus's_barrier_eV": {"HSE06": 0.99, "DD-r²SCAN": 1.21, "HISS": 1.07, "r²SCAN": 0.92}, "emitted_light_eV": {"HSE06": 2.35, "DD-r²SCAN": 2.7, "HISS": 2.62, "r²SCAN": 2.06}, "its_width_at_0_K_eV": {"HSE06": 0.63, "DD-r²SCAN": 0.64, "HISS": 0.65, "r²SCAN": 0.6}, "absorbed_light_that_frees_the_carrier_eV": {"HSE06": 5.53, "DD-r²SCAN": 6.02, "HISS": 6.1}, "direct_multiphonon_cross_section_at_300_K_cm²": {"HSE06": 2.4e-24, "DD-r²SCAN": "under 1e-24", "HISS": "under 1e-24", "r²SCAN": 4.2e-23}, "in_HSE06": {"coupling_eV_per_u½Å": 0.0032, "coupling_taken_at": "H_i–O_i(-1)", "Sommerfeld_factor_at_300_K": 1.0, "coefficient_at_300_K_cm³_per_s": 2.3e-17, "cross_section_cm²": {"150 K": "under 1e-24", "450 K": 1e-22}, "its_activation_energy_near_300_K_eV": 0.23}}, "hole_capture": {"reaction": "H_i–O_i(-1) + h⁺ → H_i–O_i(0)", "centre": "attractive", "energy_released_eV": {"HSE06": 1.62, "DD-r²SCAN": 2.09, "HISS": 2.1, "r²SCAN": 0.96}, "barrier_rests_on_an_extended_curve_in": "HSE06, DD-r²SCAN, HISS and r²SCAN", "barrier_on_the_curves_eV": {"HSE06": 0.01, "DD-r²SCAN": 0.07, "HISS": 0.04, "r²SCAN": 0.01}, "Marcus's_barrier_eV": {"HSE06": 0.0, "DD-r²SCAN": 0.03, "HISS": 0.02, "r²SCAN": 0.03}, "emitted_light_eV": {"HSE06": 0.18, "DD-r²SCAN": 0.56, "HISS": 0.47}, "absorbed_light_that_frees_the_carrier_eV": {"HSE06": 3.37, "DD-r²SCAN": 3.88, "HISS": 3.96, "r²SCAN": 2.52}, "doubts_on_the_cross_section": "A value over 1.4e-14 cm² passes what s-wave scattering allows at 300 K, so it only shows that the capture is very fast.", "direct_multiphonon_cross_section_at_300_K_cm²": {"HSE06": 3.8e-14, "DD-r²SCAN": 7.8e-15, "HISS": 1.4e-14, "r²SCAN": 2.7e-14}, "its_range_among_the_hybrids_in_decades": 0.7, "in_HSE06": {"coupling_eV_per_u½Å": 0.0081, "coupling_taken_at": "H_i–O_i(0)", "Sommerfeld_factor_at_300_K": 15.0, "coefficient_at_300_K_cm³_per_s": 2.5e-07, "cross_section_cm²": {"150 K": 7.8e-14, "450 K": 2.4e-14}, "its_activation_energy_near_300_K_eV": -0.03}}, "agreement_between_methods": {"the_level_lies": {"in the gap's lower half": "HSE06, DD-r²SCAN, HISS and r²SCAN"}, "the_lower_barrier_on_the_curves_is": {"the hole's": "HSE06, DD-r²SCAN, HISS and r²SCAN"}, "the_electron's_capture_is": {"inverted": "HSE06, DD-r²SCAN, HISS and r²SCAN"}, "the_hole's_capture_is": {"inverted": "HSE06, DD-r²SCAN and HISS", "not inverted": "r²SCAN"}, "range_of_λ_among_the_hybrids_as_percent_of_its_mean": 9}, "atoms_in_HSE06": {"orbital_that_takes_the_carrier": "By Löwdin's projections at x = 0.5 and one k-point, which can make like atoms differ, it has 57% on O3 (mostly p), 19% on O1 (mostly p) and 9% on O11 (mostly p), and 3% on the half of the atoms that is furthest from the defect.", "bonds_and_near_distances_that_change_most_Å_from_0_to_-1": ["O1–O3 2.03 → 2.29", "Hf2–O1 2.355 → 2.167", "O10–Hf1 2.196 → 2.334", "Hf7–O3 3.078 → 2.964", "Hf3–O9 2.241 → 2.350", "Hf1–O3 2.182 → 2.080", "Hf6–O3 2.197 → 2.098"], "columns": "atom | place at x = 0, in Å from the defect's middle | move to x = 1, in Å | moments at x = 0 and 1, in μB | Bader charges likewise", "nearest_atoms": ["H1 | -0.20 0.34 -0.28 | 0.02 0.03 0.18 | 0.00 0.00 | 0.58 0.56", "O1 | 0.20 -0.34 0.28 | -0.02 0.04 0.20 | 0.23 0.00 | -1.17 -1.29", "O2 | -1.12 1.26 -1.57 | -0.02 0.01 0.01 | 0.00 0.00 | -1.42 -1.42", "O3 | 0.92 -1.35 -1.33 | 0.00 -0.04 -0.07 | 0.64 0.00 | -0.93 -1.34", "O4 | -1.66 1.25 1.00 | -0.03 0.03 0.01 | 0.01 0.00 | -1.40 -1.40", "O5 | 1.28 1.86 -0.01 | -0.01 -0.01 0.00 | 0.00 0.00 | -1.36 -1.36", "Hf1 | -0.54 -2.44 -0.13 | 0.09 0.10 -0.03 | 0.00 0.00 | 2.78 2.77", "Hf2 | -0.91 -0.27 2.35 | 0.01 0.01 0.01 | 0.01 0.00 | 2.77 2.77", "O6 | 0.07 -2.03 1.92 | -0.01 -0.03 0.04 | 0.00 0.00 | -1.34 -1.34", "Hf3 | 2.34 0.18 -0.64 | -0.11 -0.08 -0.01 | 0.00 0.00 | 2.78 2.78", "Hf4 | -0.52 2.83 -0.21 | -0.01 0.00 0.00 | 0.00 0.00 | 2.75 2.75", "Hf5 | -2.78 0.18 -0.62 | 0.01 0.01 0.01 | 0.00 0.00 | 2.77 2.77", "O7 | -2.17 -1.32 0.78 | 0.00 0.01 -0.01 | 0.00 0.00 | -1.41 -1.41", "O8 | -1.62 -1.33 -1.83 | -0.02 0.01 -0.01 | 0.00 0.00 | -1.41 -1.41", "Hf6 | -0.13 -0.26 -2.92 | 0.04 -0.07 0.02 | 0.00 0.00 | 2.76 2.75", "O9 | 3.48 1.21 0.99 | -0.01 -0.01 0.02 | 0.00 0.00 | -1.41 -1.41", "O10 | -1.64 -3.98 0.99 | 0.00 -0.01 0.00 | 0.00 0.00 | -1.40 -1.40", "O11 | 1.11 -1.70 -3.65 | 0.05 0.07 -0.16 | 0.07 0.00 | -1.32 -1.34", "Hf7 | 2.79 -2.83 -3.27 | -0.05 0.03 0.01 | 0.00 0.00 | 2.77 2.78"]}, "curves_in_HSE06": {"columns": "x | Q in u½Å | the cell's energy in eV above its own minimum, of H_i–O_i(0) | of H_i–O_i(-1). Brackets mark a point that the curve leaves out, as one charge's electrons are changing their state there or before it, and a dash one that wasn't obtained.", "points": ["-1.31 | -4.66 | 2.613 | (7.622)", "-0.98 | -3.49 | 1.413 | 5.827", "-0.66 | -2.33 | 0.612 | 4.082", "-0.33 | -1.18 | 0.151 | 2.619", "0.00 | 0.00 | 0.000 | 1.466", "0.25 | 0.89 | 0.081 | 0.821", "0.50 | 1.78 | 0.313 | 0.363", "0.75 | 2.66 | 0.679 | 0.091", "1.00 | 3.55 | 1.146 | 0.000", "1.31 | 4.65 | (1.606) | 0.140", "1.64 | 5.83 | – | 0.603", "1.98 | 7.02 | – | 1.406", "2.32 | 8.24 | – | 2.609"]}, "host_crystal": {"primitive_cell_Å": ["5.1136 0.0000 -0.0068", "0.0000 5.1816 0.0000", "-0.8647 0.0000 5.2237"], "supercell_matrix": [[-1, 2, -1], [1, 2, 1], [2, -1, -1]], "nearest_image_Å": 12.4, "means_over_directions_in_r²SCAN": {"optical_permittivity": 4.55, "static_permittivity": 17.6, "mean_longitudinal_optical_phonon_meV": 83}, "masses_of_one_band_and_valley_in_HSE06": {"electron": {"density_of_states": 1.6, "harmonic_mean": 1.3}, "hole": {"density_of_states": 3.1, "harmonic_mean": 2.7}}}, "notes_on_the_results": {"notes_with_values_in_HSE06_unless_they_name_another_method": ["H_i–O_i(0) is never the lowest charge (a negative U), by at least 0.45 eV: +1 and -1 are equal at 2.06 eV from the valence band's edge."]}, "run_times": ["HSE06 relaxation and search for lower electronic states in our DFT code, 3 runs (146 atoms): 32 to 42 s each on one H100.", "HSE06 in our DFT code: both charges' relaxations, the points of both curves, and the searches for lower electronic states (146 atoms): 222 s on one H100.", "HSE06 relaxation of the perfect supercell, and band edges in the primitive cell, in our DFT code (144 atoms): 19 s on one H200.", "HSE06 electron–phonon couplings with the band edges in our DFT code (146 atoms): 162 s on one H100.", "DD-r²SCAN in our DFT code: both charges' relaxations, the points of both curves, and the searches for lower electronic states (146 atoms): 297 s on one H100.", "DD-r²SCAN relaxation of the perfect supercell, and band edges in the primitive cell, in our DFT code (144 atoms): 17 s on one H200.", "HISS in our DFT code: both charges' relaxations, the points of both curves, and the searches for lower electronic states (146 atoms): 269 s on one H100.", "HISS relaxation of the perfect supercell, and band edges in the primitive cell, in our DFT code (144 atoms): 49 s on one H200.", "r²SCAN in our DFT code: both charges' relaxations, the points of both curves, and the searches for lower electronic states (146 atoms): 1,165 s on 32 vCPUs (AMD EPYC 9755).", "r²SCAN relaxation of the perfect supercell, and band edges in the primitive cell, in our DFT code (144 atoms): 20 s on 32 vCPUs (AMD EPYC)."]}